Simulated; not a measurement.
{"formula": "TiVCu4In2", "space_group": "P4/mmm", "property": "relaxed structure and formation energy", "method": {"name": "r²SCAN", "program": "dft", "known_error": "On magnetic metals in our tests, it missed measured formation enthalpies by 0.08 eV per atom and volumes by 2% on average. Its competing phases and elements may have used any of our builds. Put on one zero, their energies agreed within 0.13 meV per atom in nine of ten, but about one magnetic run in fifty ended in another state."}, "notes": ["A learned potential took the relaxation's first steps, and DFT finished it. No distortion of lower symmetry was looked for, except any that an order of spins or orbitals brings, so the crystal may be unstable against one.", "The hull is built from a list of measured and predicted phases of these elements, in the same method. Most of those were relaxed by a learned potential and then loosely by DFT, which in a few left the potential's cell as it was.", "In our tests the cohesive energies of 22 transition metals missed by 0.4 eV per atom on average, and a compound carries its elements' errors in proportion.", "The states at the Fermi level are averaged over about 0.1 eV.", "A label such as In1 counts that element's sites, in the structure's order.", "Our list of phases has no other structure of this formula, so none was compared.", "r²SCAN can give a metal moments that are too large, or that the real one lacks, and can choose the wrong order."], "caution": "Some of these results are doubtful; see the notes after them.", "structure": {"cell": {"a": 4.393, "c": 6.159}, "sites": [["Ti", "1a", 0, 0, 0], ["V", "1d", 0.5, 0.5, 0.5], ["Cu", "4i", 0, 0.5, 0.2445], ["In", "1b", 0, 0, 0.5], ["In", "1c", 0.5, 0.5, 0]], "relaxed_in": "r²SCAN", "before_relaxation": {"source": "a calculated one from the Open Quantum Materials Database", "space_group": "P4/mmm", "cell": {"a": 4.386, "c": 6.203}, "sites": [["Ti", "1a", 0, 0, 0], ["V", "1d", 0.5, 0.5, 0.5], ["Cu", "4i", 0, 0.5, 0.2502], ["In", "1b", 0, 0, 0.5], ["In", "1c", 0.5, 0.5, 0]]}}, "values": {"formation_energy_eV_per_atom": -0.046, "energy_above_hull_meV_per_atom": 55, "cohesive_energy_eV_per_atom": 3.76, "band_gap_eV": 0.0, "states_at_fermi_level_per_eV_per_atom": 0.46, "unenhanced_sommerfeld_coefficient_mJ_per_K2_per_mol_of_atoms": 1.08, "density_g_per_cm3": 8.14, "volume_Å3_per_atom": 14.86, "magnetic_order": "antiferromagnetic", "kind_of_order_is_decided_in_this_method": true, "net_moment_μB_per_formula_unit": 0.0, "dimensions_of_bonding": 3, "is_polar": false, "nearest_neighbours_Å": {"Cu–In": 2.66, "Ti–Cu": 2.66, "V–Cu": 2.7}, "neighbours": {"Ti": "8 Cu at 2.66 Å and 6 In (2 at 3.08 and 4 at 3.11 Å)", "V": "8 Cu at 2.70 Å and 6 In (2 at 3.08 and 4 at 3.11 Å)", "Cu": "2 Ti at 2.66 Å, 4 In (2 at 2.66 and 2 at 2.70 Å), 2 V at 2.70 Å and 6 Cu (1 at 3.01, 4 at 3.11 and 1 at 3.15 Å)", "In1": "8 Cu at 2.70 Å, 2 Ti at 3.08 Å and 4 V at 3.11 Å", "In2": "8 Cu at 2.66 Å, 2 V at 3.08 Å and 4 Ti at 3.11 Å"}, "lowest_mixture_of_other_formulas": [{"formula": "Cu", "share_of_atoms": 0.385}, {"formula": "Ti2In5", "space_group": "P4/mbm", "share_of_atoms": 0.328, "formation_energy_eV_per_atom": -0.251, "structure_is_from": "the Materials Project"}, {"formula": "V3Cu2", "space_group": "I4/mmm", "share_of_atoms": 0.208, "formation_energy_eV_per_atom": -0.001, "structure_is_from": "OQMD"}, {"formula": "Ti2Cu2In", "space_group": "P4_2/mnm", "share_of_atoms": 0.078, "formation_energy_eV_per_atom": -0.223, "structure_is_by_analogy": true}], "energy_above_that_mixture_meV_per_atom": 55}, "notes_on_the_results": {"notes": ["The formation energy is relative to ω-Ti (lower in r²SCAN than its usual form), bcc V, fcc Cu and tetragonal In.", "In its magnetic order, a distortion strains the crystal by up to 0.2%, which is averaged out in the structure that is given."]}, "run_times": {"relaxation_and_ground_state": ["The learned potential PET-OMat, first guess at the structure, which DFT may not use (8 atoms): 10 s on 4 vCPUs (AMD EPYC).", "r²SCAN single point, 2 runs (8 atoms, spin-polarised): 20 s (72 k-points) and 41 s (392 k-points, light settings) on 4 vCPUs (Intel Xeon).", "r²SCAN relaxation, 3 runs (spin-polarised): from 8 s (8 atoms, 288 k-points, 4 steps) to 22 s (16 atoms, 144 k-points, 5 steps) on 16 vCPUs (AMD EPYC), summing to 46 s.", "r²SCAN single point, 9 runs: from 9 s (8 atoms, 392 k-points, light settings) to 77 s (16 atoms, 200 k-points, spin-polarised, light settings) on 4 vCPUs (Intel Xeon), summing to 4.8 min.", "r²SCAN single point, 4 runs (16 atoms, spin-polarised): from 15 s (256 k-points, light settings) to 51 s (384 k-points) on 16 vCPUs, summing to 1.8 min.", "r²SCAN single point with band energies (16 atoms, 384 k-points, bands at 164 k-points, spin-polarised): 2.0 min on 16 vCPUs (Intel Xeon).", "Together these used 97 vCPU-minutes."]}}